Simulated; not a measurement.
{"formula": "Mg2ZrPt9", "space_group": "P4/mmm", "property": "optical response and colour of a metal", "method": {"name": "r²SCAN", "program": "dft", "known_error": "In our tests on 21 metals, its reflectance near 633 nm missed the measured one by 4 percentage points in the median, but by 19 to 28 in copper, TiN and AuAl₂, and in an earlier test by 38 in VN."}, "notes": ["The spectrum is that of independent particles, without local fields or spin–orbit coupling. The free electrons' damping isn't calculated, but taken as 0.1 eV. The transitions between bands are smeared by 0.1 eV, and their lifetimes, which would smooth peaks and dips, are left out.", "A reflectance is a flat surface's at normal incidence, and the colour is that of its mirror reflection in daylight. They and ε are means over polarisations. The film is free-standing and has that mean ε, and the sunlight is AM1.5G. The sphere is far smaller than the wavelength, and a value for a range is a mean over photon energy. The dip is the lowest clear local minimum from 390 to 750 nm, and its place is only rough.", "The lowest plasmon is taken as the first energy at which ε₁ rises through zero with an ε₂ under 2, or under 5 if that zero is sharp. The strongest peak of energy loss can lie far higher. Over 8 eV ε₁ often grazes zero, so the plasmon can be many eV wide, and another zero could have counted. Its energy hasn't been tested against measurement."], "structure": {"cell": {"a": 3.967, "c": 11.834}, "sites": [["Mg", "2g", 0, 0, 0.3382], ["Zr", "1a", 0, 0, 0], ["Pt", "1c", 0.5, 0.5, 0], ["Pt", "2e", 0, 0.5, 0.5], ["Pt", "2h", 0.5, 0.5, 0.3351], ["Pt", "4i", 0, 0.5, 0.17]], "relaxed_in": "r²SCAN", "starting_structure": "a calculated one from the Alexandria database"}, "values": {"unscreened_plasma_energy_of_free_electrons_eV": 4.78, "least_unscreened_plasma_energy_over_polarisations_eV": 3.96, "polarisation_of_plasmon_and_onset": "across c", "lowest_plasmon_eV": 21.21, "interband_onset_eV": null, "reflectance_percent": {"450 nm": 69, "550 nm": 61, "633 nm": 56, "650 nm": 55}, "permittivity_at_633_nm": {"ε1": 11, "ε2": 29}, "dip_in_reflectance": {"wavelength_nm": 720, "reflectance_percent": 53}, "interband_ε2": {"0.5 eV": 49, "0.75 eV": 34, "1 eV": 28, "1.25 eV": 27, "1.5 eV": 25, "2 eV": 30, "3 eV": 14, "5 eV": 7.8}, "colour_CIELAB": {"L*": 82, "a*": -3, "b*": -7, "C*": 7}, "sunlight_absorbed_by_an_opaque_piece_percent": 38, "daylight_through_a_10_nm_film_percent": 11, "width_of_hyperbolic_range_eV": 0.0, "absorption_of_a_small_sphere_in_water_um2_per_um3": {"400 to 700 nm": 9.7, "700 to 1350 nm": 5.0}, "mean_interband_ε2_from_800_to_2500_nm": 31}, "ground_state": {"method": "r²SCAN", "program": "dft", "energy_above_hull_meV_per_atom": 7, "magnetic_order": "none"}, "notes_on_the_results": {"notes": ["The free electrons' plasma energy is 4.78 eV (5.1 across c and 4.0 along c). The plasmon is given for light polarised across c, where the crystal conducts best. That polarisation's ε₁ first rises through zero at 1.28 eV, but with an ε₂ of 26 that is too damped to count as a plasmon. The lowest zero that is sharp, or has little loss, is the plasmon at 21.21 eV.", "Up to 8 eV, the mean ε₂ of the transitions between bands has a local peak of 40 at 2.4 eV. For light polarised across c, the ε₂ of the transitions between bands is already over 1 at 0.3 eV, the lowest energy that is looked at, so no onset is given. A clear window, in which it stays under 1 just above the plasmon, is looked for only where the plasmon lies under 5 eV.", "The absorption of a small sphere of it in water has no strong, clear peak between 0.5 and 5 eV, but rises to 68 μm² per μm³ by 5 eV. The sphere's plasmon needs ε₁ near −3.5 and a small ε₂."]}, "run_times": {"this_property": ["r²SCAN single point with independent-particle optics (12 atoms, 324 k-points, 162-point k-mesh for the optics, 206 bands, k·p interpolation between the k-points): 2.4 min on 4 vCPUs (AMD EPYC)."]}}